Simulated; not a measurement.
{"formula": "SrCa3Ni2", "space_group": "C2/m", "property": "one free layer's structure and bands, and the energy to peel it off the crystal", "method": {"name": "r²SCAN+rVV10", "program": "dft", "known_error": "Layers with moments or a Hubbard U are all but untested against measurement, and in our tests of r²SCAN+rVV10 on others its exfoliation energies lay within the wide scatter of measurements for three crystals and 35% under the one measurement for a fourth, and of gapless layers only graphene has been compared, whose work function it put 0.3 eV too low."}, "notes": ["The layer's values leave out spin–orbit coupling.", "The free layer keeps the order of spins that it has within the crystal, though the crystal as a whole is antiferromagnetic, and no other was tried.", "r²SCAN can give a metal moments that the real one lacks, so the layer's may be false, and so may the bands that it has with them.", "The layer was relaxed with about 14 Å of vacuum between its images, keeping its symmetry, and wasn't tested for distortions or unstable vibrations. Its cell is converged to about 0.3% by its stress, with any steps made between relaxations in fixed cells.", "The space group and the ground state are the bulk crystal's, as are the sizes of the errors in the later notes, though their warnings about the method hold for the layer too."], "caution": "Some of these results are doubtful; see the notes after them.", "values": {"exfoliation_energy_meV_per_Å2": 58.8, "exfoliation_energy_meV_per_atom": 244, "layer_band_gap_eV": 0.0, "layer_states_at_fermi_level_per_eV_per_atom": 0.56, "layer_work_function_eV": 2.99, "layer_magnetic_order": "ferromagnetic", "layer_net_moment_μB_per_formula_unit": 0.24, "layer_thickness_between_outermost_nuclei_Å": 4.69, "layer_strain_when_freed_percent": {"least": -3.0, "greatest": 1.7}, "layer_spacing_in_the_crystal_Å": 7.33, "shortest_contact_between_layers_Å": 3.99}, "structure": {"free_layer": {"layer_group_in_its_standard_setting": "p2_1/m11", "cell": {"a": 4.113, "b": 11.95, "gamma": 90.0}, "columns": ["element", "x", "y", "height_Å", "moment_within_its_sphere_μB"], "atoms": [["Sr", 0.75, 0.322, -1.624, -0.01], ["Sr", 0.25, 0.678, 1.624, -0.01], ["Ca", 0.25, 0.0369, -2.345, 0.0], ["Ca", 0.25, 0.5868, -2.175, 0.0], ["Ca", 0.75, 0.8154, -0.871, 0.01], ["Ca", 0.25, 0.1846, 0.871, 0.01], ["Ca", 0.75, 0.4132, 2.175, 0.0], ["Ca", 0.75, 0.9631, 2.345, 0.0], ["Ni", 0.75, 0.0466, -0.32, 0.04], ["Ni", 0.75, 0.5488, -0.162, -0.11], ["Ni", 0.25, 0.4512, 0.162, -0.11], ["Ni", 0.25, 0.9534, 0.32, 0.04]], "relaxed_in": "r²SCAN+rVV10"}, "bulk_crystal": {"cell": {"a": 17.418, "b": 4.043, "c": 12.315, "beta": 122.66}, "sites": [["Sr", "4i", 0.1566, 0, 0.2451], ["Ca", "4i", 0.1608, 0, 0.7565], ["Ca", "4i", 0.4087, 0, 0.5504], ["Ca", "4i", 0.4089, 0, 0.0622], ["Ni", "4i", 0.2378, 0, 0.0337], ["Ni", "4i", 0.2378, 0, 0.533]], "relaxed_in": "r²SCAN+rVV10", "starting_structure": "a calculated one from the Alexandria database"}}, "ground_state": {"method": "r²SCAN+rVV10", "program": "dft", "energy_above_hull_meV_per_atom": 38, "magnetic_order": "antiferromagnetic"}, "notes_on_the_results": {"notes": ["Those differ slightly, which adds to the error of any difference between the runs, and can by itself fail a check.", "The shortest contact between the crystal's layers is Ca–Ca, which may be partly a chemical bond, unlike those in the van der Waals crystals of our tests.", "The remaining notes are on the crystal's structure and ground state.", "DFT often gives a metal weak moments that the real one lacks, so this one's may not be real."]}, "run_times": {"this_property": ["r²SCAN+rVV10 single point, 9 runs (24 atoms, 350 k-points, spin-polarised): 4.7 to 32 min each on 16 vCPUs (AMD EPYC), summing to 2.3 h.", "r²SCAN+rVV10 single point, 2 runs (12 atoms, 70 k-points, spin-polarised, cell with vacuum): 3.4 to 6.1 min each on 16 vCPUs (AMD EPYC).", "r²SCAN+rVV10 relaxation in a fixed cell, 6 runs (12 atoms, 70 k-points, spin-polarised, cell with vacuum): from 7.8 min (8 steps) to 17 min (5 steps) on 16 vCPUs, summing to 81 min.", "r²SCAN+rVV10 single point with band energies (12 atoms, 70 k-points, bands at 106 k-points, spin-polarised, cell with vacuum): 11 min on 16 vCPUs (AMD EPYC).", "Together these used 63 vCPU-hours."]}}